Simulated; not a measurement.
{"formula": "RbCrUO6(NO3)", "space_group": "P2_1/c", "property": "Bader charges", "method": {"name": "r²SCAN, with Bader's analysis of the density", "program": "our DFT code", "known_error": "In our tests on over 100 crystals, our DFT code's and VASP's mean charges of an element differed by 0.01 e in the median, and by about 0.3 e at most, in perchlorates, where our DFT code's match a calculation with all the electrons."}, "notes": ["Sites are numbered by element in the order of the structure's list, and are given only where an element's atoms differ by 0.05 e or more.", "A Bader charge is not an oxidation state: in a salt it's usually smaller, and in an alloy it also counts how the atoms share the space.", "Our own script averages the atoms' charges, and gives any maximum of the density on a bond between two like atoms of a non-metal or metalloid to those atoms.", "The values leave out spin–orbit coupling.", "The remaining notes are on the crystal's structure and ground state.", "Where empty 5f levels set the gap, that in r²SCAN can be far narrower than a hybrid functional's, and we haven't tested it against measurement.", "With spin–orbit coupling a gap in r²SCAN is usually too narrow, so it needn't be nearer the real one than the gap without."], "caution": "The crystal's structure or ground state is in some doubt; see the notes after the results.", "values": {"mean_charges_e": {"Rb": 0.93, "Cr": 2.21, "U": 3.08, "N": 0.9, "O": -0.79}, "charges_of_unlike_sites_e": {"O1": -0.48, "O2": -0.94, "O3": -0.59, "O4": -0.59, "O5": -0.74, "O6": -0.97, "O7": -0.94, "O8": -0.97, "O9": -0.91}, "mean_basin_volumes_Å3": {"Rb": 27.0, "Cr": 7.4, "U": 14.7, "N": 6.1, "O": 17.5}}, "structure": {"cell": {"a": 10.018, "b": 7.366, "c": 14.31, "beta": 122.61}, "sites": [["Rb", "4e", 0.1747, 0.0657, 0.1812], ["Cr", "4e", 0.3652, 0.5719, 0.3173], ["U", "4e", 0.326, 0.7031, 0.047], ["N", "4e", 0.1354, 0.1275, 0.4404], ["O", "4e", 0.053, 0.2412, 0.8948], ["O", "4e", 0.1443, 0.6729, 0.4857], ["O", "4e", 0.1799, 0.0209, 0.3921], ["O", "4e", 0.1844, 0.0856, 0.5405], ["O", "4e", 0.2325, 0.0783, 0.7776], ["O", "4e", 0.33, 0.6954, 0.2089], ["O", "4e", 0.3634, 0.7059, 0.4093], ["O", "4e", 0.459, 0.5284, 0.6265], ["O", "4e", 0.4934, 0.0787, 0.3871]], "relaxed_in": "r²SCAN", "starting_structure": "a calculated one from the Materials Project"}, "ground_state": {"method": "r²SCAN", "program": "our DFT code", "energy_above_hull_meV_per_atom": 0, "magnetic_order": "none"}, "notes_on_the_results": {"notes": ["The basins leave out 4% of the cell, where the density is under 0.001 electrons per bohr³.", "The remaining notes are on the crystal's structure and ground state.", "The ground state's band edges weren't searched for again with spin–orbit coupling, so its gap with that may be too wide."]}, "run_times": {"this_property": ["Our DFT code, r²SCAN single point with Bader charges (52 atoms, 48 k-points): 72 s on 16 vCPUs (AMD EPYC)."]}}